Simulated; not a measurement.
{"formula": "Hf2Zn2Ga", "space_group": "C2/m", "property": "electric field gradients and quadrupole couplings", "method": {"name": "r²SCAN", "program": "dft", "known_error": "In our tests on 74 crystals, 83 quadrupole couplings of various elements lay typically 10% from the measured ones, and within 25% four times in five, though small ones can be far off."}, "notes": ["The gradients are for atoms at rest. Vzz is the tensor's principal value of largest size. A coupling is the size of eQVzz/h, for the isotope's tabulated quadrupole moment Q (Stone, IAEA, INDC(NDS)-0833, 2021). A site's number counts its element's sites in the structure's order.", "Spin–orbit coupling is left out, which can move the gradients at and beside Hf. In our tests it moved some heavy elements' by next to nothing, and Bi's in Bi₂Se₃ by over half."], "caution": "Some of these results are doubtful; see the notes after them.", "values": {"sites": {"Hf1": {"Vzz_1e21_V_per_m2": -14.7, "asymmetry": 0.33, "isotope": "177Hf", "quadrupole_coupling_size_MHz": 1196, "highest_NQR_line_MHz": 253}, "Hf2": {"Vzz_1e21_V_per_m2": 13.3, "asymmetry": 0.92, "isotope": "177Hf", "quadrupole_coupling_size_MHz": 1083, "highest_NQR_line_MHz": 211}, "Zn1": {"Vzz_1e21_V_per_m2": 2.5, "asymmetry": 0.35, "isotope": "67Zn", "quadrupole_coupling_size_MHz": 7.37, "highest_NQR_line_MHz": 2.16}, "Zn2": {"Vzz_1e21_V_per_m2": 3.95, "asymmetry": 0.85, "isotope": "67Zn", "quadrupole_coupling_size_MHz": 11.7, "highest_NQR_line_MHz": 3.16}, "Ga": {"Vzz_1e21_V_per_m2": 4.91, "asymmetry": 0.41, "Vzz_axis": "at 73° to its shortest bond (to Zn)", "isotope": "69Ga", "quadrupole_coupling_size_MHz": 20.3, "highest_NQR_line_MHz": 10.4}}}, "structure": {"cell": {"a": 9.977, "b": 4.075, "c": 9.503, "beta": 116.5}, "sites": [["Hf", "4i", 0.0001, 0, 0.3172], ["Hf", "4i", 0.1807, 0, 0.0918], ["Zn", "4i", 0.3628, 0, 0.439], ["Zn", "4i", 0.4693, 0, 0.1121], ["Ga", "4i", 0.2794, 0, 0.6675]], "relaxed_in": "r²SCAN", "starting_structure": "a calculated one from the Alexandria database"}, "ground_state": {"method": "r²SCAN", "program": "dft", "energy_above_hull_meV_per_atom": 62, "magnetic_order": "none"}, "notes_on_the_results": {"notes": ["By Löwdin's projections, Ga's p orbital along the axis of Vzz holds 0.99 electrons, and the two across it 1.09 each on average. These counts move charge from anions to cations, so they compare only between sites with like neighbours, and to about 0.03 electron. In our tests an imbalance of under 0.2 electron followed the gradient poorly.", "At Hf1, Hf2, Zn1 and Zn2, a coarser mesh of k-points may change the gradient by up to a quarter, or by 0.04 × 10²¹ V/m² where it is small.", "Where the asymmetry is near 1, Vzz's sign and axis say little."]}, "run_times": {"this_property": ["r²SCAN single point with electric field gradients, 2 runs (10 atoms): 57 s (1,200 k-points) and 80 s (2,400 k-points) on 16 vCPUs (Intel Xeon).", "r²SCAN single point (10 atoms, 540 k-points): 32 s on 16 vCPUs (Intel Xeon).", "Together these used 45 vCPU-minutes."]}}